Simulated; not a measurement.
{"formula": "Ti2VB2", "space_group": "Immm", "property": "electric field gradients and quadrupole couplings", "method": {"name": "r²SCAN", "program": "dft", "known_error": "In our tests on 74 crystals, none a known magnet or with a U, 83 quadrupole couplings lay typically 10% from the measured ones, but small ones can be far off, and in four salts with nearly degenerate d orbitals Fe's Mössbauer splittings were mostly 1.6 to 3 times too large."}, "notes": ["The gradients are for atoms at rest. Vzz is the tensor's principal value of largest size. A coupling is the size of eQVzz/h, for the isotope's tabulated quadrupole moment Q (Stone, IAEA, INDC(NDS)-0833, 2021).", "The gradients are those of the magnetic state, whose order, uneven filling of the orbitals or slight distortion can give a site a gradient or an asymmetry that the structure's symmetry forbids. Where it makes a site's atoms differ, the largest is given. An NQR line leaves out the hyperfine field of that order, which would split it.", "The remaining notes are on the crystal's structure and ground state.", "r²SCAN can give a metal moments that are too large, or that the real one lacks, and can choose the wrong order."], "caution": "Some of these results are doubtful; see the notes after them.", "values": {"sites": {"Ti": {"Vzz_1e21_V_per_m2": -1.43, "asymmetry": 0.7, "isotope": "49Ti", "quadrupole_coupling_size_MHz": 8.52, "highest_NQR_line_MHz": 1.73}, "V": {"Vzz_1e21_V_per_m2": -6.97, "asymmetry": 0.5, "isotope": "51V", "quadrupole_coupling_size_MHz": 8.77, "highest_NQR_line_MHz": 1.83}, "B": {"Vzz_1e21_V_per_m2": 0.4, "asymmetry": 0.03, "Vzz_axis": "along c", "isotope": "11B", "quadrupole_coupling_size_MHz": 0.389, "highest_NQR_line_MHz": 0.195}}}, "structure": {"cell": {"a": 3.185, "b": 4.83, "c": 7.319}, "sites": [["Ti", "4i", 0, 0, 0.2929], ["V", "2b", 0, 0.5, 0.5], ["B", "4g", 0, 0.3154, 0]], "relaxed_in": "r²SCAN", "starting_structure": "a calculated one from the Alexandria database"}, "ground_state": {"method": "r²SCAN", "program": "dft", "energy_above_hull_meV_per_atom": 99, "magnetic_order": "antiferromagnetic"}, "notes_on_the_results": {"notes": ["By Löwdin's projections, B's p orbital along the axis of Vzz holds 0.98 electrons, and the two across it 0.93 each on average. These counts move charge from anions to cations, so they compare only between sites with like neighbours, and to about 0.03 electron. In our tests an imbalance of under 0.2 electron followed the gradient poorly.", "At Ti and V, a coarser mesh of k-points may change the gradient by up to a quarter, or by 0.04 × 10²¹ V/m² where it is small."]}, "run_times": {"this_property": ["r²SCAN single point with electric field gradients, 2 runs (10 atoms, spin-polarised): 39 s (1,694 k-points) and 55 s (3,456 k-points) on 16 vCPUs (Intel Xeon).", "r²SCAN single point (10 atoms, 768 k-points, spin-polarised): 21 s on 16 vCPUs (Intel Xeon).", "Together these used 31 vCPU-minutes."]}}